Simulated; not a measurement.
{"formula": "Ni7Zn3", "space_group": "C2/m", "property": "orbital make-up of the electronic states", "method": {"name": "r²SCAN, with Löwdin's projections of the states", "program": "our DFT code", "known_error": "In our tests on 61 crystals, our DFT code and VASP agreed within 0.05 eV on a centre and 1 point on a share nine times in ten, but another choice of orbitals often changes a share by 10 to 60% of itself, and typically moves a centre by 0.1 eV, or by 0.3 for an early metal's d and 0.7 for a metal's p."}, "notes": ["Our DFT code projects the states on free atoms' orbitals, made orthogonal by Löwdin's method, and our own script averages over energy, so counts and shares are approximate.", "A shell's centre is the mean energy of the middle 80% of its filled states, over all its element's atoms, and its marks are the means around their 10% and 90% points. Its count includes its share of the bonds, so a formally empty shell has one too.", "In our tests against measurement (in arXiv:1505.05245 and arXiv:2007.11150), r²SCAN put the d states of Zn and Cd 1.6 to 3.2 eV too high.", "Energies are from the Fermi level, and states are counted down to −12 eV, or −17 for Zn 3d. A shell may have gaps between its marks, so its centre is a mean and needn't be a level. Weight in a distant band can pull a mark far out, and the centre too.", "Densities of states are of both spins, and are converged to about 5%, except beside narrow peaks and in dips. Those at the Fermi level are averaged over about 0.1 eV, so beside a steep edge they take in its tail.", "The rest of the states lies in shells that aren't named, such as most elements' outer s, or in no orbital, as between the atoms. Most metals' empty p shells aren't projected on, so their neighbours' counts and shares take in part of that weight.", "The remaining notes are on the crystal's structure and ground state.", "r²SCAN can give a metal moments that are too large, or that the real one lacks, and can choose the wrong order."], "values": {"filled_shells": {"Ni 3d": {"electrons_per_atom": 8.9, "centre_eV": -1.82, "lower_mark_eV": -3.6, "upper_mark_eV": -0.6}, "Zn 3d": {"electrons_per_atom": 10.0, "centre_eV": -7.31, "lower_mark_eV": -7.7, "upper_mark_eV": -6.6}}, "states_at_the_fermi_level_per_eV_per_atom": 0.6, "mean_states_per_eV_per_atom_in_ranges_from_the_fermi_level": {"−1.5 to 0 eV": 1.98, "−0.3 to 0 eV": 0.82, "0 to 0.3 eV": 0.59, "0 to 1.5 eV": 0.43}, "shares_at_the_fermi_level_percent": {"Ni 3d": 80, "Zn 3d": 1, "the rest": 19}, "states_at_the_fermi_level_per_eV_per_atom_of_its_element": {"Ni 3d": 0.69, "Zn 3d": 0.016}}, "structure": {"cell": {"a": 12.762, "b": 3.598, "c": 4.989, "beta": 104.01}, "sites": [["Ni", "2a", 0, 0, 0], ["Ni", "4i", 0.201, 0, 0.6002], ["Ni", "4i", 0.4007, 0, 0.2002], ["Ni", "4i", 0.4006, 0, 0.6964], ["Zn", "2c", 0, 0, 0.5], ["Zn", "4i", 0.197, 0, 0.1048]], "relaxed_in": "r²SCAN", "starting_structure": "a calculated one from the Alexandria database"}, "ground_state": {"method": "r²SCAN", "program": "our DFT code", "energy_above_hull_meV_per_atom": 24, "magnetic_order": "ferromagnetic"}, "notes_on_the_results": {"notes": ["Within 1.5 eV of the Fermi level the density of states, per eV and atom and averaged over about 0.1 eV, is highest (2.94) at −0.85 eV. It stays above half of that from −1.63 to −0.48 eV, which reaches beyond those 1.5 eV. Within 1.5 eV of the Fermi level it is lowest (0.30) at +1.20 eV."]}, "run_times": {"this_property": ["Our DFT code, r²SCAN single point with density of states (10 atoms, 800 k-points, 5,054-point k-mesh for the density of states, spin-polarised): 3.2 min on 16 vCPUs (AMD EPYC)."]}}